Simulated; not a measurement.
{"material": "amorphous La₃₉Hf₃₃Zr₂₈ oxynitride with 43% N", "nominal_atomic_percent": {"Hf": 13.28, "La": 15.69, "N": 25.7, "O": 34.07, "Zr": 11.26}, "how_its_cells_were_made": "The learned potential PET-MAD-S 1.6 cooled 6 melts of about 99 atoms (starting temperature 4400 to 4500 K) at 96 to 98 K/ps, with its pressure corrected to DFT's, to 45% of their starting temperature, and then to 300 K in a few ps. VASP, in r²SCAN+rVV10 without spin, then relaxed each glass's atoms and volume at 0 K. Springs kept the hot anions from pairing. So fast a quench leaves more disorder than a real glass has, and the composition may really crystallise or unmix.", "cell": "Number 6 of 6. One cell's values scatter about the glass's.", "atoms_in_the_cell": {"Hf": 13, "La": 16, "N": 26, "O": 33, "Zr": 11}, "structure": {"method": "A learned potential's quench, last relaxed in r²SCAN+rVV10 by our DFT code.", "cubic_cell_side_angstrom": 11.427, "positions_angstrom": {"Hf": [[9.73, 5.17, 9.08], [8.1, 0.89, 8.2], [6.91, 7.08, 10.28], [4.05, 2.0, 2.55], [0.52, 7.77, 8.83], [10.49, 0.93, 3.46], [4.03, 10.24, 2.58], [0.23, 10.83, 8.43], [10.09, 6.76, 0.82], [3.22, 10.89, 8.11], [7.02, 3.7, 9.96], [8.36, 6.08, 3.79], [1.38, 4.28, 7.73]], "La": [[1.11, 11.11, 1.01], [1.9, 7.36, 2.25], [4.79, 5.21, 1.3], [3.28, 2.08, 10.51], [9.23, 9.77, 10.78], [2.31, 8.54, 5.9], [4.16, 5.93, 8.47], [0.81, 3.83, 3.04], [1.91, 0.96, 5.32], [10.87, 2.05, 9.97], [3.78, 4.72, 4.99], [9.68, 3.18, 5.96], [6.14, 0.52, 0.02], [3.74, 8.82, 10.88], [8.87, 9.29, 6.41], [9.05, 3.28, 1.36]], "N": [[8.55, 1.84, 3.48], [1.91, 9.15, 9.15], [11.34, 2.15, 4.75], [5.49, 2.3, 9.45], [8.19, 7.73, 0.38], [11.07, 1.87, 1.7], [6.97, 7.65, 6.46], [4.8, 10.59, 9.5], [7.14, 10.86, 7.11], [4.52, 9.61, 6.65], [3.49, 0.62, 1.15], [10.08, 0.71, 7.87], [3.95, 0.99, 6.94], [9.25, 3.73, 10.42], [1.7, 5.96, 8.7], [10.82, 6.56, 10.25], [0.29, 5.49, 1.27], [9.48, 7.61, 4.55], [7.77, 5.68, 9.0], [7.61, 4.62, 5.0], [1.5, 10.61, 6.8], [2.59, 9.38, 1.44], [10.81, 8.54, 1.53], [6.26, 1.86, 5.7], [9.32, 10.56, 4.17], [6.16, 10.0, 4.09]], "O": [[7.63, 8.76, 9.33], [5.23, 3.76, 3.21], [10.28, 4.93, 4.19], [3.05, 5.54, 3.06], [8.11, 0.45, 10.13], [6.58, 7.15, 3.33], [7.86, 10.44, 1.42], [5.61, 4.68, 7.13], [3.26, 3.67, 7.49], [0.26, 7.65, 6.86], [7.72, 2.87, 7.99], [0.54, 10.83, 3.38], [2.72, 2.77, 3.9], [5.24, 7.73, 9.24], [3.81, 0.28, 4.04], [5.58, 7.38, 0.55], [1.42, 3.53, 10.02], [1.2, 4.97, 5.83], [5.37, 9.87, 1.14], [8.75, 5.54, 1.93], [6.92, 2.93, 0.4], [5.67, 5.18, 10.43], [3.7, 8.6, 3.85], [10.91, 3.68, 8.08], [2.87, 6.39, 11.43], [0.72, 7.77, 4.25], [10.42, 9.2, 8.59], [4.06, 6.82, 6.01], [3.49, 3.35, 1.04], [5.99, 1.22, 2.6], [1.81, 0.68, 9.19], [9.58, 5.63, 6.92], [11.12, 11.14, 10.51]], "Zr": [[6.83, 2.85, 4.1], [10.66, 9.1, 3.46], [1.24, 5.38, 10.88], [5.48, 8.2, 5.08], [6.81, 8.47, 1.72], [10.99, 6.41, 5.43], [5.98, 9.48, 8.24], [5.34, 11.38, 5.68], [7.4, 5.71, 6.88], [5.2, 2.6, 7.45], [7.61, 11.27, 3.25]]}}, "density": {"method": "The volume that VASP's r²SCAN+rVV10 gave after the learned potential's quench.", "known_error": "It was 4% from the measured density (root mean square) in 45 oxide glasses and dense films.", "g_per_cm3": 7.17}, "thermal_conductivity": {"method": "Calculated by the harmonic theory of Allen and Feldman, in r²SCAN+rVV10 without spin, by our plane-wave PAW DFT code. That relaxed the cell's atoms again at its volume, to 0.003 eV/Å, and found its force constants by perturbation theory, at 500 eV and Γ. They were interpolated to 4×4×4 wavevectors, with the long-ranged forces of the Born charges. A mode's diffusivity sums its couplings to the others by the heat flux, and we gave that sum's delta function a Gaussian's standard deviation of 0.97 meV, which is four spacings of the lower half of the modes. The modes have Bose–Einstein statistics, and the structure is frozen at every temperature. Anharmonicity, the long free paths of sound waves, any electrons' heat and a film's interfaces are left out.", "known_error": "It usually reads low, and it failed its check on films. For about 55 bulk oxide glasses at room temperature, it gave a median 0.8 of the measured value, and 0.65 to 1.1 for eight in ten. About a quarter of those were measured as diffusivities, which we multiplied by our own heat capacities. For 19 oxide and nitride films the median was 0.8 too, but that range was 0.5 to 1.6, and it predicted the changes between one laboratory's films no better than assuming none. In–Zn and In–Ga–Zn oxides read 0.45 to 0.75, and no oxide of Hf or Zr could be checked. Other temperatures are nearly unchecked, and the cold values can be much lower still, as Si₃N₄'s was at 100 K.", "cautions": ["Some of these results are doubtful; see the notes after them."], "at_300_k_w_per_m_k": 0.765, "along_x_y_and_z_at_300_k_w_per_m_k": [0.757, 0.829, 0.708], "by_temperature_w_per_m_k": {"100 K": 0.413, "150 K": 0.55, "200 K": 0.648, "250 K": 0.717, "300 K": 0.765, "400 K": 0.823, "500 K": 0.855, "600 K": 0.874}, "notes_on_the_results": {"cautions": ["In this cell, the Bragg reflections are near or over our limit for a glass, so there may be some crystalline order."]}}, "dielectric_response": {"method": "Perturbation theory in r²SCAN+rVV10 by our DFT code, on a shifted 2×2×2 mesh, with the ions' part from the harmonic modes at Γ. One soft mode can dominate that part in a cell.", "known_error": "These weren't themselves checked against measurements. In 356 oxide cells both constants were a median 2% above those of a method in VASP, whose static constant erred by about 25% against measured oxides. That one was 1.6 to 1.8 times too high for five of nine films with much La or Zr, and only 0.4 to 0.6 of the four highest measured constants, those of Nb₂O₅, SrTa₂O₆, LaLuO₃ and a bismuth borate.", "electronic_dielectric_constant": 5.7, "static_dielectric_constant": 26.7, "mean_born_charges_e": {"Hf": 4.38, "La": 4.27, "N": -3.36, "O": -2.72, "Zr": 4.73}}, "run_times": ["r²SCAN+rVV10 relaxation, perturbation theory with a field and Allen–Feldman sums in our DFT code (99 atoms): 1,333 s on 16 vCPUs (Intel Xeon)."]}